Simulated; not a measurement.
{"material": "amorphous B₆₂Si₃₈ oxide", "family": "silicate glasses and oxynitrides", "design": {"base": "B", "second": "Si", "second_percent": 38, "third": null, "third_percent": 0, "fourth": null, "fourth_percent": 0, "nitrogen": 0}, "nominal_atomic_percent": {"B": 23.05, "O": 62.83, "Si": 14.13}, "method": "One cell of this glass, which learned potentials quenched from the melt and DFT then relaxed. One cell's values scatter about the glass's. Springs kept the hot anions from pairing. So fast a quench leaves more disorder than a real glass has, and the composition may really crystallise or unmix. VASP then calculated the cells in r²SCAN+rVV10 at one k-point, without spin. A cell counts as relaxed if no force is over 0.15 eV/Å. A learned potential proposes how the ions follow a strain or a field, and directions in which it slides are pinned. That can leave one cell's modulus a fifth too high. The moduli are Voigt's averages, an upper bound. Neighbours are counted within 1.32 times the cation's usual distance to its three nearest anions, and their means are over the cations. The mean bond length averages each kind of bond's median. The formation energy is from the elements' crystals and molecules, whose runs had their own cutoff and k-meshes, with no correction. The electrons' responses are plain r²SCAN's. The spectrum is of independent electrons on a finer mesh, with the empty bands raised by HSE06's shift. Tauc's line is fitted where α is 30,000 to 200,000 per cm, and no gap is given where it ends well below the cells' lowest transitions. The index is at 633 nm, from ε∞ in a finite field, with that spectrum's dispersion.", "check_against_measurements": {"summary": "Against measurements on dense films and bulk glasses of oxides and oxynitrides, this method's mean error, and its root-mean-square error in a change, were: density 1% low and 5% (45 cases); Young's modulus 18% low and 21% (29 cases); index 1% high and 3% (34 cases); dielectric constant κ 3% low and 37% (76 cases); Tauc gap 13% low and 23% (31 cases, and 1 with no value). Over amorphous materials of all sorts, they were 1% high and 2% for 50 bond lengths, and 1% high and 13% for 53 coordination numbers. No formation energy or thermal conductivity was compared.", "properties": {"density": {"bar": "met", "least_change_taken_as_resolved": "12%"}, "Young's modulus": {"bar": "missed, with an error in a change of 21% (23% among films), against a bar of 11% and 64% for predicting no change", "least_change_taken_as_resolved": "26%"}, "refractive index": {"bar": "missed, with an error in a change of 4.1% among films, against a bar of 3.5% and 19% for predicting no change", "least_change_taken_as_resolved": "7%"}, "dielectric constant κ": {"bar": "missed, with an error in a change of 37% (45% among films), against a bar of 15% and 90% for predicting no change", "least_change_taken_as_resolved": "57%"}, "Tauc gap": {"bar": "missed, with an error in a change of 23%, against a bar of 9% and 39% for predicting no change", "least_change_taken_as_resolved": "26%"}, "mean bond length": {"bar": "missed, with an error in a change of 2.7% among films, against a bar of 2% and 22% for predicting no change", "least_change_taken_as_resolved": "4%"}, "mean coordination number": {"bar": "missed, with an error in a change of 13% (15% among films), against a bar of 10% and 69% for predicting no change", "least_change_taken_as_resolved": "17%"}}}, "atoms_in_the_cell": {"B": 22, "O": 61, "Si": 14}, "density_g_per_cm3": 1.987, "youngs_modulus_gpa": 43.402, "mean_coordination": 3.389, "mean_bond_length_angstrom": 1.483, "formation_energy_ev_per_atom": -2.722, "bulk_modulus_gpa": 26.108, "shear_modulus_gpa": 17.745, "failures": [], "structure_from_the_learned_potential": {"cubic_cell_side_angstrom": 11.127, "positions_angstrom": {"B": [[9.973, 1.972, 4.625], [5.597, 3.88, 3.307], [1.039, 8.912, 9.863], [2.87, 2.622, 8.979], [7.114, 7.304, 0.709], [0.162, 1.649, 0.638], [8.93, 2.228, 8.735], [5.776, 3.656, 5.707], [9.098, 4.151, 3.651], [10.532, 10.611, 10.616], [10.854, 7.18, 3.577], [3.288, 6.313, 9.523], [2.47, 2.072, 0.196], [2.31, 5.989, 5.86], [9.505, 8.962, 7.573], [7.901, 5.118, 5.775], [5.075, 5.859, 11.103], [4.357, 0.619, 9.151], [8.775, 4.601, 9.704], [4.744, 6.333, 3.281], [8.984, 8.056, 2.037], [3.42, 9.47, 9.074]], "O": [[8.076, 7.101, 1.674], [8.557, 5.011, 4.572], [0.302, 7.805, 10.211], [2.054, 5.856, 9.855], [5.528, 5.245, 3.418], [3.34, 10.829, 9.145], [5.639, 0.27, 9.422], [5.376, 7.758, 6.496], [8.409, 8.309, 8.041], [8.027, 1.384, 9.29], [1.496, 1.418, 0.882], [6.396, 6.77, 8.573], [3.816, 9.428, 5.127], [8.687, 5.899, 9.278], [8.856, 4.34, 11.045], [0.02, 5.433, 0.417], [4.716, 3.465, 6.537], [4.213, 6.712, 10.49], [2.472, 3.364, 7.923], [6.846, 4.343, 6.185], [10.452, 0.679, 0.156], [6.203, 6.298, 0.596], [0.212, 2.011, 4.435], [9.411, 1.101, 5.526], [10.772, 2.864, 0.955], [4.752, 4.525, 11.091], [9.967, 1.698, 8.022], [10.649, 8.246, 7.328], [9.562, 4.659, 2.463], [1.158, 6.428, 6.435], [3.732, 2.175, 0.695], [0.585, 10.184, 10.064], [1.252, 8.93, 5.468], [2.606, 2.062, 5.631], [6.24, 2.365, 10.933], [2.525, 4.665, 5.669], [5.613, 3.23, 2.134], [8.837, 3.595, 8.784], [9.168, 2.814, 3.931], [3.218, 6.878, 5.369], [1.859, 7.233, 0.986], [7.148, 8.452, 11.076], [3.753, 6.413, 8.229], [8.741, 9.384, 1.789], [8.285, 6.105, 6.641], [4.053, 1.923, 8.905], [2.393, 8.758, 3.048], [9.401, 9.859, 10.455], [4.579, 8.866, 8.694], [9.472, 10.308, 7.345], [0.973, 6.599, 3.405], [10.382, 7.392, 4.838], [5.19, 7.511, 3.853], [10.194, 7.658, 2.504], [5.736, 3.145, 4.437], [7.279, 11.104, 0.278], [1.938, 11.113, 4.251], [0.619, 0.49, 6.532], [2.117, 2.618, 10.109], [3.529, 6.278, 2.655], [2.309, 8.705, 9.354]], "Si": [[0.313, 7.744, 6.029], [4.433, 7.934, 5.22], [8.112, 9.733, 0.318], [5.031, 7.446, 8.051], [1.025, 6.527, 10.928], [3.102, 3.374, 6.429], [2.333, 9.571, 4.456], [1.352, 1.142, 5.222], [5.074, 3.09, 0.635], [2.207, 7.226, 2.538], [6.8, 1.023, 10.263], [7.955, 6.746, 8.1], [10.09, 4.321, 0.964], [10.156, 0.564, 6.88]]}}, "structure_relaxed_by_dft": {"cubic_cell_side_angstrom": 11.032, "positions_angstrom": {"B": [[9.892, 1.96, 4.576], [5.58, 3.835, 3.335], [0.972, 8.826, 9.671], [2.802, 2.643, 8.949], [6.994, 7.225, 0.762], [0.146, 1.594, 0.665], [8.852, 2.23, 8.641], [5.771, 3.611, 5.734], [9.028, 4.144, 3.646], [10.395, 10.51, 10.479], [10.79, 7.09, 3.543], [3.232, 6.238, 9.367], [2.442, 2.034, 0.251], [2.356, 5.96, 5.786], [9.437, 8.899, 7.555], [7.879, 5.09, 5.79], [4.958, 5.809, 11.023], [4.294, 0.623, 9.061], [8.679, 4.554, 9.664], [4.744, 6.29, 3.2], [8.897, 7.973, 2.048], [3.352, 9.38, 8.914]], "O": [[7.971, 7.018, 1.711], [8.507, 5.002, 4.574], [0.24, 7.73, 10.064], [1.996, 5.788, 9.697], [5.474, 5.192, 3.481], [3.278, 10.736, 9.034], [5.581, 0.275, 9.31], [5.398, 7.656, 6.377], [8.344, 8.261, 8.049], [7.972, 1.361, 9.195], [1.478, 1.328, 0.901], [6.335, 6.695, 8.519], [3.828, 9.388, 5.053], [8.61, 5.874, 9.312], [8.745, 4.216, 10.99], [11.025, 5.358, 0.368], [4.708, 3.427, 6.564], [4.145, 6.655, 10.34], [2.406, 3.372, 7.879], [6.837, 4.306, 6.216], [10.323, 0.657, 0.147], [6.055, 6.242, 0.675], [0.228, 2.04, 4.401], [9.345, 1.053, 5.452], [10.699, 2.813, 1.021], [4.632, 4.477, 11.014], [9.905, 1.732, 7.928], [10.575, 8.179, 7.29], [9.502, 4.654, 2.467], [1.224, 6.394, 6.408], [3.705, 2.123, 0.75], [0.522, 10.105, 9.862], [1.264, 8.876, 5.417], [2.63, 2.044, 5.599], [6.182, 2.371, 10.823], [2.581, 4.637, 5.593], [5.602, 3.216, 2.143], [8.723, 3.593, 8.701], [9.069, 2.804, 3.91], [3.231, 6.85, 5.23], [1.817, 7.177, 0.919], [7.026, 8.364, 11.018], [3.721, 6.32, 8.075], [8.645, 9.303, 1.798], [8.284, 6.066, 6.658], [3.976, 1.93, 8.865], [2.387, 8.676, 2.992], [9.271, 9.744, 10.354], [4.516, 8.789, 8.525], [9.406, 10.24, 7.325], [1.0, 6.501, 3.354], [10.327, 7.3, 4.81], [5.188, 7.5, 3.714], [10.12, 7.585, 2.483], [5.737, 3.095, 4.461], [7.185, 11.021, 0.293], [1.927, 0.008, 4.164], [0.649, 0.486, 6.474], [2.072, 2.645, 10.098], [3.548, 6.222, 2.532], [2.238, 8.606, 9.155]], "Si": [[0.343, 7.683, 5.996], [4.46, 7.895, 5.104], [8.001, 9.641, 0.334], [4.998, 7.363, 7.925], [0.977, 6.46, 10.777], [3.098, 3.359, 6.408], [2.339, 9.505, 4.39], [1.37, 1.152, 5.163], [5.028, 3.063, 0.66], [2.208, 7.148, 2.463], [6.737, 1.023, 10.162], [7.907, 6.699, 8.104], [9.997, 4.257, 0.978], [10.093, 0.567, 6.82]]}}, "run_times": ["melt and quench on the learned potential PET-MAD-S 1.6 (with VASP's single points, to correct its pressure), 6 runs (97 to 102 atoms): 5,304 to 7,971 s each on 4 vCPUs (AMD EPYC, Intel Xeon).", "r²SCAN+rVV10 relaxation in VASP, 6 runs (97 to 102 atoms): 343 to 566 s each on 16 vCPUs (AMD EPYC, Intel Xeon).", "r²SCAN response to a field in VASP, 4 runs (97 to 102 atoms): 730 to 1,749 s each on 16 vCPUs (AMD EPYC, Intel Xeon).", "r²SCAN+rVV10 force constants in VASP, 4 runs (97 to 102 atoms): 485 to 731 s each on 16 vCPUs (AMD EPYC, Intel Xeon).", "r²SCAN+rVV10 elastic constants in VASP, 5 runs (97 to 102 atoms): 627 to 1,162 s each on 16 vCPUs (AMD EPYC, Intel Xeon).", "HSE06 levels in VASP, 4 runs (97 to 102 atoms): 75 to 159 s each on 16 vCPUs (AMD EPYC, Intel Xeon).", "r²SCAN optical spectrum in VASP, 4 runs (97 to 102 atoms): 345 to 592 s each on 16 vCPUs (AMD EPYC, Intel Xeon).", "r²SCAN response to a field in VASP (again, by damped steps, as the Born charges had missed their sum rule), 2 runs (97 to 102 atoms): 1,609 to 2,321 s each on 16 vCPUs (AMD EPYC).", "r²SCAN+rVV10 elastic constants in VASP, with no result: 656 s on 16 vCPUs (AMD EPYC)."]}